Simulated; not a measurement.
{"material": "amorphous Zn₀.₆Ta₀.₄O₁.₆ on GaN", "family": "amorphous insulators on GaN and silicon carbide", "design": {"channel": "GaN", "host": "Zn", "guest": "Ta", "share": 0.4, "nitrogen": 0}, "what": "one periodic stack of amorphous Zn₀.₆Ta₀.₄O₁.₆ and GaN(0001), with two interfaces", "formula": "Ga120Ta18Zn27H18N120O81", "method": "Quenched from the melt with the learned potential PET-MAD, and partly relaxed in r²SCAN with the channel's inner planes held. The barriers use this stack's line-up, HSE06 edges for the channel, and dielectric-dependent PBE0 edges for the vibrating glass. The channel is two mirrored halves, whose backs are capped with hydrogen and face each other across a gap.", "check_against_measurements": {"summary": "Barriers for holes were compared with 18 photoemission values from three groups, mostly of simple oxides on GaN. A change of insulator within one group's values was 0.63 eV off, against 1.03 eV for predicting no change, but among the metal oxides alone it was hardly better than predicting no change. Barriers for electrons failed the same check (1.6 eV off, no better than no change), and oxynitrides, the interface's own dipole and the other properties are unchecked.", "properties": {"barrier for holes": {"bar": "missed, with an error in a change of 0.63 eV, where 0.5 was allowed and predicting no change gives 1.03", "least_change_taken_as_resolved": "0.65 eV"}}, "failed": {"barrier for electrons": "an error in a change of 1.63 eV, against a bar of 0.50 and 1.60 for predicting no change"}}, "known_limit": "Against 12 measured cases on GaN and SiC, ten of this method's conduction edges were within about 0.8 eV, as often high as low. MgO's was about 3 eV too low, and that of an oxide of Al and Ti 1.5 eV too high. So a change in the barrier for electrons between insulators was no better than predicting none.", "caveats": ["By our own rule, a cell is partly crystallised if its cations' strongest Bragg peak is over half a perfect crystal's. Glassy ones have 0.15 to 0.4 of it, and some lie between.", "The hybrid's gaps of these glasses can miss those of real films by about 2 eV either way. Silica's is 9.9 eV against a measured 8.9 (Afanas'ev and Stesmans, 2000), and MgO's barriers on GaN are 2.3 eV for holes and 0.1 for electrons, against a measured 1.2 and 2.8 (Supardan and colleagues, 2019)."], "against_photoemission": "This very pair wasn't compared. In the check's ZnO on GaN, the barrier for holes is 0.71 eV below one group's measured value. This design may miss by another amount.", "quench_ps": 14.4, "partly_crystallised": false, "strongest_bragg_peak_of_the_cations": 0.378, "barriers_ev": {"electrons": 1.266, "holes": 0.811}, "r2scan_gap_at_one_k_point_ev": 2.324, "largest_force_left_ev_angstrom": 0.056, "structure_from_learned_potential": {"lattice_angstrom": [[9.567, 5.524, 0.0], [-9.567, 5.524, 0.0], [0.0, 0.0, 46.492]], "sites_fractional": [["Ga", 0.9972, 0.5015, 0.6029], ["Ga", 0.1694, 0.8386, 0.6046], ["Ga", 0.9982, 0.9987, 0.6033], ["Ga", 0.1703, 0.3409, 0.6038], ["Ga", 0.3345, 0.6688, 0.6026], ["Ga", 0.3337, 0.1691, 0.6041], ["Ga", 0.4996, 0.5016, 0.6023], ["Ga", 0.6692, 0.8391, 0.6027], ["Ga", 0.504, 0.0046, 0.6038], ["Ga", 0.666, 0.3364, 0.6029], ["Ga", 0.8319, 0.666, 0.6025], ["Ga", 0.8372, 0.1683, 0.603], ["N", 0.1663, 0.6696, 0.5906], ["N", 0.3365, 0.0042, 0.5902], ["N", 0.1662, 0.1689, 0.5909], ["N", 0.3346, 0.5031, 0.5887], ["N", 0.501, 0.8371, 0.5897], ["N", 0.4983, 0.3336, 0.5893], ["N", 0.6667, 0.6697, 0.5896], ["N", 0.8359, 0.0025, 0.5886], ["N", 0.6702, 0.1706, 0.59], ["N", 0.831, 0.5009, 0.5886], ["N", 0.0002, 0.8333, 0.5899], ["N", 0.0025, 0.3368, 0.59], ["Ga", 0.1665, 0.6673, 0.5481], ["Ga", 0.3338, 0.0006, 0.5481], ["Ga", 0.1668, 0.167, 0.5482], ["Ga", 0.3334, 0.5002, 0.5472], ["Ga", 0.5003, 0.834, 0.5477], ["Ga", 0.4996, 0.333, 0.5475], ["Ga", 0.6667, 0.6671, 0.5476], ["Ga", 0.8338, 0.0003, 0.5472], ["Ga", 0.667, 0.1671, 0.5479], ["Ga", 0.8328, 0.4999, 0.5472], ["Ga", 0.0002, 0.8333, 0.5478], ["Ga", 0.0005, 0.3337, 0.5478], ["N", 0.0, 0.5, 0.5339], ["N", 0.1667, 0.8333, 0.5339], ["N", 0.0, 0.0, 0.5339], ["N", 0.1667, 0.3333, 0.5339], ["N", 0.3333, 0.6667, 0.5339], ["N", 0.3333, 0.1667, 0.5339], ["N", 0.5, 0.5, 0.5339], ["N", 0.6667, 0.8333, 0.5339], ["N", 0.5, 0.0, 0.5339], ["N", 0.6667, 0.3333, 0.5339], ["N", 0.8333, 0.6667, 0.5339], ["N", 0.8333, 0.1667, 0.5339], ["Ga", 0.0, 0.5, 0.4918], ["Ga", 0.1667, 0.8333, 0.4918], ["Ga", 0.0, 0.0, 0.4918], ["Ga", 0.1667, 0.3333, 0.4918], ["Ga", 0.3333, 0.6667, 0.4918], ["Ga", 0.3333, 0.1667, 0.4918], ["Ga", 0.5, 0.5, 0.4918], ["Ga", 0.6667, 0.8333, 0.4918], ["Ga", 0.5, 0.0, 0.4918], ["Ga", 0.6667, 0.3333, 0.4918], ["Ga", 0.8333, 0.6667, 0.4918], ["Ga", 0.8333, 0.1667, 0.4918], ["N", 0.1667, 0.6667, 0.478], ["N", 0.3333, 1.0, 0.478], ["N", 0.1667, 0.1667, 0.478], ["N", 0.3333, 0.5, 0.478], ["N", 0.5, 0.8333, 0.478], ["N", 0.5, 0.3333, 0.478], ["N", 0.6667, 0.6667, 0.478], ["N", 0.8333, 1.0, 0.478], ["N", 0.6667, 0.1667, 0.478], ["N", 0.8333, 0.5, 0.478], ["N", 0.0, 0.8333, 0.478], ["N", 1.0, 0.3333, 0.478], ["Ga", 0.1667, 0.6667, 0.4359], ["Ga", 0.3333, 1.0, 0.4359], ["Ga", 0.1667, 0.1667, 0.4359], ["Ga", 0.3333, 0.5, 0.4359], ["Ga", 0.5, 0.8333, 0.4359], ["Ga", 0.5, 0.3333, 0.4359], ["Ga", 0.6667, 0.6667, 0.4359], ["Ga", 0.8333, 1.0, 0.4359], ["Ga", 0.6667, 0.1667, 0.4359], ["Ga", 0.8333, 0.5, 0.4359], ["Ga", 0.0, 0.8333, 0.4359], ["Ga", 1.0, 0.3333, 0.4359], ["N", 0.0, 0.5, 0.4221], ["N", 0.1667, 0.8333, 0.4221], ["N", 0.0, 0.0, 0.4221], ["N", 0.1667, 0.3333, 0.4221], ["N", 0.3333, 0.6667, 0.4221], ["N", 0.3333, 0.1667, 0.4221], ["N", 0.5, 0.5, 0.4221], ["N", 0.6667, 0.8333, 0.4221], ["N", 0.5, 0.0, 0.4221], ["N", 0.6667, 0.3333, 0.4221], ["N", 0.8333, 0.6667, 0.4221], ["N", 0.8333, 0.1667, 0.4221], ["Ga", 0.0, 0.5, 0.38], ["Ga", 0.1667, 0.8333, 0.38], ["Ga", 0.0, 0.0, 0.38], ["Ga", 0.1667, 0.3333, 0.38], ["Ga", 0.3333, 0.6667, 0.38], ["Ga", 0.3333, 0.1667, 0.38], ["Ga", 0.5, 0.5, 0.38], ["Ga", 0.6667, 0.8333, 0.38], ["Ga", 0.5, 0.0, 0.38], ["Ga", 0.6667, 0.3333, 0.38], ["Ga", 0.8333, 0.6667, 0.38], ["Ga", 0.8333, 0.1667, 0.38], ["N", 0.1667, 0.6667, 0.3663], ["N", 0.3333, 1.0, 0.3663], ["N", 0.1667, 0.1667, 0.3663], ["N", 0.3333, 0.5, 0.3663], ["N", 0.5, 0.8333, 0.3663], ["N", 0.5, 0.3333, 0.3663], ["N", 0.6667, 0.6667, 0.3663], ["N", 0.8333, 1.0, 0.3663], ["N", 0.6667, 0.1667, 0.3663], ["N", 0.8333, 0.5, 0.3663], ["N", 0.0, 0.8333, 0.3663], ["N", 1.0, 0.3333, 0.3663], ["H", 0.3333, 1.0, 0.3443], ["H", 0.1667, 0.1667, 0.3443], ["H", 0.3333, 0.5, 0.3443], ["H", 0.5, 0.8333, 0.3443], ["H", 0.6667, 0.6667, 0.3443], ["H", 0.6667, 0.1667, 0.3443], ["H", 0.8333, 0.5, 0.3443], ["H", 0.0, 0.8333, 0.3443], ["H", 1.0, 0.3333, 0.3443], ["Ga", 0.0014, 0.5004, 0.0008], ["Ga", 0.1681, 0.8315, 0.0004], ["Ga", 0.001, 0.9958, 0.0004], ["Ga", 0.1696, 0.3337, 0.0014], ["Ga", 0.3363, 0.6696, 0.9999], ["Ga", 0.3314, 0.1661, 0.9993], ["Ga", 0.501, 0.4987, 0.9997], ["Ga", 0.6691, 0.8312, 0.9997], ["Ga", 0.5028, 0.9993, 0.0003], ["Ga", 0.6685, 0.3313, 0.999], ["Ga", 0.836, 0.6648, 0.0011], ["Ga", 0.8358, 0.169, 0.9992], ["N", 0.168, 0.6661, 0.0144], ["N", 0.3345, 0.0006, 0.0132], ["N", 0.1654, 0.1645, 0.0144], ["N", 0.3362, 0.5026, 0.0138], ["N", 0.504, 0.8328, 0.0138], ["N", 0.5015, 0.3306, 0.013], ["N", 0.6678, 0.6634, 0.0138], ["N", 0.8348, 0.0013, 0.013], ["N", 0.6686, 0.1655, 0.0135], ["N", 0.8332, 0.4974, 0.014], ["N", 0.0022, 0.8318, 0.0145], ["N", 0.0017, 0.3341, 0.014], ["Ga", 0.167, 0.6666, 0.056], ["Ga", 0.3335, 0.0004, 0.0554], ["Ga", 0.1666, 0.1662, 0.056], ["Ga", 0.334, 0.5008, 0.0557], ["Ga", 0.5007, 0.8331, 0.0557], ["Ga", 0.5004, 0.3328, 0.0553], ["Ga", 0.6666, 0.6661, 0.0557], ["Ga", 0.8336, 0.0005, 0.0553], ["Ga", 0.6672, 0.1666, 0.0555], ["Ga", 0.8331, 0.4995, 0.0559], ["Ga", 0.0006, 0.8334, 0.0561], ["Ga", 0.0001, 0.3333, 0.0559], ["N", 0.0, 0.5, 0.0696], ["N", 0.1667, 0.8333, 0.0696], ["N", 0.0, 0.0, 0.0696], ["N", 0.1667, 0.3333, 0.0696], ["N", 0.3333, 0.6667, 0.0696], ["N", 0.3333, 0.1667, 0.0696], ["N", 0.5, 0.5, 0.0696], ["N", 0.6667, 0.8333, 0.0696], ["N", 0.5, 0.0, 0.0696], ["N", 0.6667, 0.3333, 0.0696], ["N", 0.8333, 0.6667, 0.0696], ["N", 0.8333, 0.1667, 0.0696], ["Ga", 0.0, 0.5, 0.1117], ["Ga", 0.1667, 0.8333, 0.1117], ["Ga", 0.0, 0.0, 0.1117], ["Ga", 0.1667, 0.3333, 0.1117], ["Ga", 0.3333, 0.6667, 0.1117], ["Ga", 0.3333, 0.1667, 0.1117], ["Ga", 0.5, 0.5, 0.1117], ["Ga", 0.6667, 0.8333, 0.1117], ["Ga", 0.5, 0.0, 0.1117], ["Ga", 0.6667, 0.3333, 0.1117], ["Ga", 0.8333, 0.6667, 0.1117], ["Ga", 0.8333, 0.1667, 0.1117], ["N", 0.1667, 0.6667, 0.1255], ["N", 0.3333, 1.0, 0.1255], ["N", 0.1667, 0.1667, 0.1255], ["N", 0.3333, 0.5, 0.1255], ["N", 0.5, 0.8333, 0.1255], ["N", 0.5, 0.3333, 0.1255], ["N", 0.6667, 0.6667, 0.1255], ["N", 0.8333, 1.0, 0.1255], ["N", 0.6667, 0.1667, 0.1255], ["N", 0.8333, 0.5, 0.1255], ["N", 0.0, 0.8333, 0.1255], ["N", 1.0, 0.3333, 0.1255], ["Ga", 0.1667, 0.6667, 0.1676], ["Ga", 0.3333, 1.0, 0.1676], ["Ga", 0.1667, 0.1667, 0.1676], ["Ga", 0.3333, 0.5, 0.1676], ["Ga", 0.5, 0.8333, 0.1676], ["Ga", 0.5, 0.3333, 0.1676], ["Ga", 0.6667, 0.6667, 0.1676], ["Ga", 0.8333, 1.0, 0.1676], ["Ga", 0.6667, 0.1667, 0.1676], ["Ga", 0.8333, 0.5, 0.1676], ["Ga", 0.0, 0.8333, 0.1676], ["Ga", 1.0, 0.3333, 0.1676], ["N", 0.0, 0.5, 0.1814], ["N", 0.1667, 0.8333, 0.1814], ["N", 0.0, 0.0, 0.1814], ["N", 0.1667, 0.3333, 0.1814], ["N", 0.3333, 0.6667, 0.1814], ["N", 0.3333, 0.1667, 0.1814], ["N", 0.5, 0.5, 0.1814], ["N", 0.6667, 0.8333, 0.1814], ["N", 0.5, 0.0, 0.1814], ["N", 0.6667, 0.3333, 0.1814], ["N", 0.8333, 0.6667, 0.1814], ["N", 0.8333, 0.1667, 0.1814], ["Ga", 0.0, 0.5, 0.2234], ["Ga", 0.1667, 0.8333, 0.2234], ["Ga", 0.0, 0.0, 0.2234], ["Ga", 0.1667, 0.3333, 0.2234], ["Ga", 0.3333, 0.6667, 0.2234], ["Ga", 0.3333, 0.1667, 0.2234], ["Ga", 0.5, 0.5, 0.2234], ["Ga", 0.6667, 0.8333, 0.2234], ["Ga", 0.5, 0.0, 0.2234], ["Ga", 0.6667, 0.3333, 0.2234], ["Ga", 0.8333, 0.6667, 0.2234], ["Ga", 0.8333, 0.1667, 0.2234], ["N", 0.1667, 0.6667, 0.2372], ["N", 0.3333, 1.0, 0.2372], ["N", 0.1667, 0.1667, 0.2372], ["N", 0.3333, 0.5, 0.2372], ["N", 0.5, 0.8333, 0.2372], ["N", 0.5, 0.3333, 0.2372], ["N", 0.6667, 0.6667, 0.2372], ["N", 0.8333, 1.0, 0.2372], ["N", 0.6667, 0.1667, 0.2372], ["N", 0.8333, 0.5, 0.2372], ["N", 0.0, 0.8333, 0.2372], ["N", 1.0, 0.3333, 0.2372], ["H", 0.3333, 1.0, 0.2592], ["H", 0.1667, 0.1667, 0.2592], ["H", 0.3333, 0.5, 0.2592], ["H", 0.5, 0.8333, 0.2592], ["H", 0.6667, 0.6667, 0.2592], ["H", 0.6667, 0.1667, 0.2592], ["H", 0.8333, 0.5, 0.2592], ["H", 0.0, 0.8333, 0.2592], ["H", 1.0, 0.3333, 0.2592], ["O", 0.0005, 0.8137, 0.9172], ["Zn", 0.3266, 0.7269, 0.877], ["Zn", 0.1102, 0.493, 0.7597], ["O", 0.4885, 0.929, 0.7915], ["Ta", 0.7396, 0.1681, 0.8596], ["O", 0.8788, 0.371, 0.8556], ["O", 0.7724, 0.1622, 0.8185], ["O", 0.0007, 0.8654, 0.7995], ["O", 0.6648, 0.4967, 0.6858], ["O", 0.7988, 0.8356, 0.6899], ["O", 0.6732, 0.8268, 0.7963], ["O", 0.4535, 0.8328, 0.9052], ["O", 0.8641, 0.955, 0.9114], ["Ta", 0.8823, 0.972, 0.8717], ["Ta", 0.5093, 0.3611, 0.8168], ["Zn", 0.0433, 0.1009, 0.7283], ["Zn", 0.4846, 0.8371, 0.6656], ["O", 0.9422, 0.1766, 0.8717], ["Zn", 0.0079, 0.1524, 0.9469], ["Zn", 0.6412, 0.7781, 0.7166], ["O", 0.4694, 0.3776, 0.7708], ["Zn", 0.6551, 0.2916, 0.7207], ["O", 0.3361, 0.6407, 0.7885], ["O", 0.6938, 0.809, 0.9613], ["O", 0.9908, 0.9935, 0.6437], ["O", 0.9155, 0.317, 0.7649], ["O", 0.7084, 0.6567, 0.91], ["Ta", 0.3598, 0.8535, 0.9357], ["O", 0.1493, 0.181, 0.9132], ["O", 0.3563, 0.371, 0.6878], ["Ta", 0.8306, 0.3274, 0.9342], ["Ta", 0.2799, 0.5341, 0.8252], ["Ta", 0.3223, 0.5205, 0.6709], ["O", 0.5129, 0.0116, 0.644], ["O", 0.3464, 0.6617, 0.6419], ["O", 0.8642, 0.1965, 0.959], ["O", 0.2947, 0.4504, 0.9127], ["O", 0.5601, 0.6448, 0.749], ["O", 0.2052, 0.1363, 0.7474], ["Zn", 0.7167, 0.5541, 0.8783], ["Zn", 0.3455, 0.0003, 0.6639], ["Ta", 0.2605, 0.2766, 0.7747], ["O", 0.9978, 0.9811, 0.9603], ["O", 0.0224, 0.3688, 0.9149], ["O", 0.5598, 0.1358, 0.8603], ["Zn", 0.8055, 0.3955, 0.7785], ["Zn", 0.8677, 0.8963, 0.7765], ["Ta", 0.6562, 0.5586, 0.7632], ["O", 0.1749, 0.8714, 0.6435], ["O", 0.3263, 0.6831, 0.9604], ["O", 0.4942, 0.9772, 0.9612], ["O", 0.866, 0.0138, 0.7468], ["Zn", 0.1297, 0.0457, 0.8196], ["O", 0.1769, 0.6435, 0.8493], ["O", 0.4973, 0.198, 0.6916], ["O", 0.869, 0.5046, 0.9145], ["Zn", 0.1576, 0.1836, 0.6604], ["Zn", 0.7966, 0.1367, 0.7461], ["O", 0.4825, 0.4699, 0.9606], ["O", 0.6995, 0.3213, 0.96], ["Zn", 0.9973, 0.8198, 0.6606], ["O", 0.5014, 0.4962, 0.642], ["O", 0.5024, 0.6747, 0.6847], ["O", 0.4282, 0.6855, 0.8461], ["O", 0.7221, 0.4459, 0.7462], ["Zn", 0.1694, 0.9975, 0.9365], ["O", 0.207, 0.4032, 0.8577], ["Ta", 0.8309, 0.0049, 0.6701], ["Zn", 0.0092, 0.7216, 0.769], ["Zn", 0.6183, 0.8059, 0.8376], ["Ta", 0.9869, 0.54, 0.8376], ["O", 0.2085, 0.391, 0.7573], ["O", 0.3528, 0.8736, 0.6937], ["O", 0.8338, 0.1461, 0.6423], ["O", 0.6535, 0.3385, 0.6429], ["O", 0.3693, 0.4382, 0.813], ["O", 0.9562, 0.4903, 0.6412], ["Zn", 0.6652, 0.6742, 0.6619], ["Zn", 0.1918, 0.5075, 0.9429], ["O", 0.9893, 0.6661, 0.6884], ["Zn", 0.4627, 0.1456, 0.8936], ["O", 0.0537, 0.0143, 0.8576], ["O", 0.4556, 0.3004, 0.9094], ["O", 0.5723, 0.4186, 0.8536], ["O", 0.9324, 0.5682, 0.8002], ["Ta", 0.8482, 0.5079, 0.6697], ["O", 0.7056, 0.9779, 0.8615], ["O", 0.8262, 0.6582, 0.6429], ["O", 0.305, 0.1708, 0.9599], ["O", 0.1755, 0.3332, 0.9617], ["O", 0.8666, 0.677, 0.9614], ["O", 0.1708, 0.8209, 0.9602], ["O", 0.195, 0.3626, 0.6435], ["O", 0.6234, 0.1362, 0.7453], ["Ta", 0.3549, 0.337, 0.9356], ["O", 0.2075, 0.5436, 0.6947], ["O", 0.6912, 0.0227, 0.6901], ["O", 0.3337, 0.1891, 0.8121], ["O", 0.633, 0.3002, 0.8025], ["O", 0.5358, 0.8509, 0.7375], ["O", 0.3361, 0.182, 0.6452], ["O", 0.3233, 0.9885, 0.9157], ["Ta", 0.1205, 0.3108, 0.8914], ["O", 0.1746, 0.6816, 0.9146], ["Zn", 0.4979, 0.9872, 0.7201], ["Ta", 0.509, 0.7889, 0.7757], ["Ta", 0.4973, 0.3445, 0.67], ["Zn", 0.5996, 0.1197, 0.7937], ["O", 0.8944, 0.6249, 0.8555], ["Ta", 0.8141, 0.7913, 0.936], ["Zn", 0.8538, 0.7196, 0.8236], ["O", 0.0026, 0.5063, 0.9605], ["O", 0.8359, 0.7199, 0.7568], ["O", 0.0918, 0.1823, 0.799], ["O", 0.0857, 0.45, 0.8116], ["O", 0.7363, 0.2115, 0.9035], ["O", 0.0086, 0.1281, 0.6896], ["Ta", 0.0145, 0.6645, 0.9331], ["Zn", 0.6868, 0.1775, 0.6629], ["O", 0.7782, 0.7948, 0.8524], ["Zn", 0.9594, 0.2465, 0.8014], ["Zn", 0.1742, 0.6987, 0.7074], ["O", 0.6846, 0.853, 0.6423], ["O", 0.669, 0.5651, 0.804], ["O", 0.7996, 0.3418, 0.6903], ["O", 0.1146, 0.6597, 0.7475]]}, "structure_after_r2scan": {"lattice_angstrom": [[9.567, 5.524, 0.0], [-9.567, 5.524, 0.0], [0.0, 0.0, 46.492]], "sites_fractional": [["Ga", 0.9945, 0.5016, 0.6033], ["Ga", 0.167, 0.8385, 0.6044], ["Ga", 0.9955, 0.9985, 0.6035], ["Ga", 0.1679, 0.3408, 0.6037], ["Ga", 0.3317, 0.6681, 0.6023], ["Ga", 0.3314, 0.1695, 0.6042], ["Ga", 0.4975, 0.5016, 0.6021], ["Ga", 0.6672, 0.8394, 0.6028], ["Ga", 0.5016, 0.0044, 0.604], ["Ga", 0.6634, 0.3364, 0.603], ["Ga", 0.8293, 0.6659, 0.6025], ["Ga", 0.8345, 0.168, 0.6033], ["N", 0.1637, 0.6692, 0.5905], ["N", 0.3346, 0.0047, 0.5902], ["N", 0.1639, 0.1689, 0.591], ["N", 0.3325, 0.5028, 0.5886], ["N", 0.4988, 0.8369, 0.5897], ["N", 0.4962, 0.3337, 0.5893], ["N", 0.6646, 0.6701, 0.5896], ["N", 0.8339, 0.0028, 0.5887], ["N", 0.6679, 0.1707, 0.5901], ["N", 0.8287, 0.5008, 0.5887], ["N", 0.9978, 0.8336, 0.5898], ["N", 0.9999, 0.3369, 0.5902], ["Ga", 0.166, 0.6672, 0.5481], ["Ga", 0.3337, 0.0008, 0.5481], ["Ga", 0.1664, 0.167, 0.5483], ["Ga", 0.3331, 0.5001, 0.5472], ["Ga", 0.5001, 0.8341, 0.5477], ["Ga", 0.4994, 0.333, 0.5475], ["Ga", 0.6666, 0.6673, 0.5476], ["Ga", 0.8337, 0.0004, 0.5473], ["Ga", 0.6668, 0.1672, 0.548], ["Ga", 0.8326, 0.5, 0.5473], ["Ga", 0.9999, 0.8334, 0.5478], ["Ga", 0.0001, 0.3338, 0.548], ["N", 0.0, 0.5, 0.5339], ["N", 0.1667, 0.8333, 0.5339], ["N", 0.0, 0.0, 0.5339], ["N", 0.1667, 0.3333, 0.5339], ["N", 0.3333, 0.6667, 0.5339], ["N", 0.3333, 0.1667, 0.5339], ["N", 0.5, 0.5, 0.5339], ["N", 0.6667, 0.8333, 0.5339], ["N", 0.5, 0.0, 0.5339], ["N", 0.6667, 0.3333, 0.5339], ["N", 0.8333, 0.6667, 0.5339], ["N", 0.8333, 0.1667, 0.5339], ["Ga", 0.0, 0.5, 0.4918], ["Ga", 0.1667, 0.8333, 0.4918], ["Ga", 0.0, 0.0, 0.4918], ["Ga", 0.1667, 0.3333, 0.4918], ["Ga", 0.3333, 0.6667, 0.4918], ["Ga", 0.3333, 0.1667, 0.4918], ["Ga", 0.5, 0.5, 0.4918], ["Ga", 0.6667, 0.8333, 0.4918], ["Ga", 0.5, 0.0, 0.4918], ["Ga", 0.6667, 0.3333, 0.4918], ["Ga", 0.8333, 0.6667, 0.4918], ["Ga", 0.8333, 0.1667, 0.4918], ["N", 0.1667, 0.6667, 0.478], ["N", 0.3333, 1.0, 0.478], ["N", 0.1667, 0.1667, 0.478], ["N", 0.3333, 0.5, 0.478], ["N", 0.5, 0.8333, 0.478], ["N", 0.5, 0.3333, 0.478], ["N", 0.6667, 0.6667, 0.478], ["N", 0.8333, 1.0, 0.478], ["N", 0.6667, 0.1667, 0.478], ["N", 0.8333, 0.5, 0.478], ["N", 0.0, 0.8333, 0.478], ["N", 1.0, 0.3333, 0.478], ["Ga", 0.1667, 0.6667, 0.4359], ["Ga", 0.3333, 1.0, 0.4359], ["Ga", 0.1667, 0.1667, 0.4359], ["Ga", 0.3333, 0.5, 0.4359], ["Ga", 0.5, 0.8333, 0.4359], ["Ga", 0.5, 0.3333, 0.4359], ["Ga", 0.6667, 0.6667, 0.4359], ["Ga", 0.8333, 1.0, 0.4359], ["Ga", 0.6667, 0.1667, 0.4359], ["Ga", 0.8333, 0.5, 0.4359], ["Ga", 0.0, 0.8333, 0.4359], ["Ga", 1.0, 0.3333, 0.4359], ["N", 0.0, 0.5, 0.4221], ["N", 0.1667, 0.8333, 0.4221], ["N", 0.0, 0.0, 0.4221], ["N", 0.1667, 0.3333, 0.4221], ["N", 0.3333, 0.6667, 0.4221], ["N", 0.3333, 0.1667, 0.4221], ["N", 0.5, 0.5, 0.4221], ["N", 0.6667, 0.8333, 0.4221], ["N", 0.5, 0.0, 0.4221], ["N", 0.6667, 0.3333, 0.4221], ["N", 0.8333, 0.6667, 0.4221], ["N", 0.8333, 0.1667, 0.4221], ["Ga", 0.0, 0.5, 0.38], ["Ga", 0.1667, 0.8333, 0.38], ["Ga", 0.0, 0.0, 0.38], ["Ga", 0.1667, 0.3333, 0.38], ["Ga", 0.3333, 0.6667, 0.38], ["Ga", 0.3333, 0.1667, 0.38], ["Ga", 0.5, 0.5, 0.38], ["Ga", 0.6667, 0.8333, 0.38], ["Ga", 0.5, 0.0, 0.38], ["Ga", 0.6667, 0.3333, 0.38], ["Ga", 0.8333, 0.6667, 0.38], ["Ga", 0.8333, 0.1667, 0.38], ["N", 0.1667, 0.6667, 0.3663], ["N", 0.3333, 1.0, 0.3663], ["N", 0.1667, 0.1667, 0.3663], ["N", 0.3333, 0.5, 0.3663], ["N", 0.5, 0.8333, 0.3663], ["N", 0.5, 0.3333, 0.3663], ["N", 0.6667, 0.6667, 0.3663], ["N", 0.8333, 1.0, 0.3663], ["N", 0.6667, 0.1667, 0.3663], ["N", 0.8333, 0.5, 0.3663], ["N", 0.0, 0.8333, 0.3663], ["N", 1.0, 0.3333, 0.3663], ["H", 0.3333, 1.0, 0.3443], ["H", 0.1667, 0.1667, 0.3443], ["H", 0.3333, 0.5, 0.3443], ["H", 0.5, 0.8333, 0.3443], ["H", 0.6667, 0.6667, 0.3443], ["H", 0.6667, 0.1667, 0.3443], ["H", 0.8333, 0.5, 0.3443], ["H", 0.0, 0.8333, 0.3443], ["H", 1.0, 0.3333, 0.3443], ["Ga", 0.0018, 0.4988, 0.001], ["Ga", 0.1681, 0.8297, 0.0004], ["Ga", 0.0011, 0.9943, 0.0004], ["Ga", 0.1695, 0.332, 0.0012], ["Ga", 0.3362, 0.6678, 0.9999], ["Ga", 0.3312, 0.1644, 0.9993], ["Ga", 0.5009, 0.4968, 0.9998], ["Ga", 0.6693, 0.8297, 0.0], ["Ga", 0.5026, 0.9978, 0.0004], ["Ga", 0.6688, 0.3296, 0.9992], ["Ga", 0.8361, 0.6629, 0.0013], ["Ga", 0.8359, 0.1672, 0.9994], ["N", 0.1684, 0.6648, 0.0145], ["N", 0.3345, 0.9991, 0.0132], ["N", 0.1657, 0.1631, 0.0144], ["N", 0.3364, 0.501, 0.0137], ["N", 0.5041, 0.8314, 0.0138], ["N", 0.5016, 0.329, 0.0129], ["N", 0.668, 0.6616, 0.0138], ["N", 0.8352, 0.9997, 0.0131], ["N", 0.6688, 0.164, 0.0136], ["N", 0.8334, 0.4958, 0.0141], ["N", 0.0025, 0.8303, 0.0145], ["N", 0.002, 0.3326, 0.0141], ["Ga", 0.167, 0.6665, 0.056], ["Ga", 0.3334, 0.0002, 0.0554], ["Ga", 0.1665, 0.1661, 0.0559], ["Ga", 0.3339, 0.5006, 0.0557], ["Ga", 0.5006, 0.8329, 0.0557], ["Ga", 0.5003, 0.3326, 0.0552], ["Ga", 0.6666, 0.6658, 0.0557], ["Ga", 0.8337, 0.0004, 0.0554], ["Ga", 0.6672, 0.1665, 0.0555], ["Ga", 0.8331, 0.4993, 0.0559], ["Ga", 0.0006, 0.8332, 0.0561], ["Ga", 0.0001, 0.3332, 0.0558], ["N", 0.0, 0.5, 0.0696], ["N", 0.1667, 0.8333, 0.0696], ["N", 0.0, 0.0, 0.0696], ["N", 0.1667, 0.3333, 0.0696], ["N", 0.3333, 0.6667, 0.0696], ["N", 0.3333, 0.1667, 0.0696], ["N", 0.5, 0.5, 0.0696], ["N", 0.6667, 0.8333, 0.0696], ["N", 0.5, 0.0, 0.0696], ["N", 0.6667, 0.3333, 0.0696], ["N", 0.8333, 0.6667, 0.0696], ["N", 0.8333, 0.1667, 0.0696], ["Ga", 0.0, 0.5, 0.1117], ["Ga", 0.1667, 0.8333, 0.1117], ["Ga", 0.0, 0.0, 0.1117], ["Ga", 0.1667, 0.3333, 0.1117], ["Ga", 0.3333, 0.6667, 0.1117], ["Ga", 0.3333, 0.1667, 0.1117], ["Ga", 0.5, 0.5, 0.1117], ["Ga", 0.6667, 0.8333, 0.1117], ["Ga", 0.5, 0.0, 0.1117], ["Ga", 0.6667, 0.3333, 0.1117], ["Ga", 0.8333, 0.6667, 0.1117], ["Ga", 0.8333, 0.1667, 0.1117], ["N", 0.1667, 0.6667, 0.1255], ["N", 0.3333, 1.0, 0.1255], ["N", 0.1667, 0.1667, 0.1255], ["N", 0.3333, 0.5, 0.1255], ["N", 0.5, 0.8333, 0.1255], ["N", 0.5, 0.3333, 0.1255], ["N", 0.6667, 0.6667, 0.1255], ["N", 0.8333, 1.0, 0.1255], ["N", 0.6667, 0.1667, 0.1255], ["N", 0.8333, 0.5, 0.1255], ["N", 0.0, 0.8333, 0.1255], ["N", 1.0, 0.3333, 0.1255], ["Ga", 0.1667, 0.6667, 0.1676], ["Ga", 0.3333, 1.0, 0.1676], ["Ga", 0.1667, 0.1667, 0.1676], ["Ga", 0.3333, 0.5, 0.1676], ["Ga", 0.5, 0.8333, 0.1676], ["Ga", 0.5, 0.3333, 0.1676], ["Ga", 0.6667, 0.6667, 0.1676], ["Ga", 0.8333, 1.0, 0.1676], ["Ga", 0.6667, 0.1667, 0.1676], ["Ga", 0.8333, 0.5, 0.1676], ["Ga", 0.0, 0.8333, 0.1676], ["Ga", 1.0, 0.3333, 0.1676], ["N", 0.0, 0.5, 0.1814], ["N", 0.1667, 0.8333, 0.1814], ["N", 0.0, 0.0, 0.1814], ["N", 0.1667, 0.3333, 0.1814], ["N", 0.3333, 0.6667, 0.1814], ["N", 0.3333, 0.1667, 0.1814], ["N", 0.5, 0.5, 0.1814], ["N", 0.6667, 0.8333, 0.1814], ["N", 0.5, 0.0, 0.1814], ["N", 0.6667, 0.3333, 0.1814], ["N", 0.8333, 0.6667, 0.1814], ["N", 0.8333, 0.1667, 0.1814], ["Ga", 0.0, 0.5, 0.2234], ["Ga", 0.1667, 0.8333, 0.2234], ["Ga", 0.0, 0.0, 0.2234], ["Ga", 0.1667, 0.3333, 0.2234], ["Ga", 0.3333, 0.6667, 0.2234], ["Ga", 0.3333, 0.1667, 0.2234], ["Ga", 0.5, 0.5, 0.2234], ["Ga", 0.6667, 0.8333, 0.2234], ["Ga", 0.5, 0.0, 0.2234], ["Ga", 0.6667, 0.3333, 0.2234], ["Ga", 0.8333, 0.6667, 0.2234], ["Ga", 0.8333, 0.1667, 0.2234], ["N", 0.1667, 0.6667, 0.2372], ["N", 0.3333, 1.0, 0.2372], ["N", 0.1667, 0.1667, 0.2372], ["N", 0.3333, 0.5, 0.2372], ["N", 0.5, 0.8333, 0.2372], ["N", 0.5, 0.3333, 0.2372], ["N", 0.6667, 0.6667, 0.2372], ["N", 0.8333, 1.0, 0.2372], ["N", 0.6667, 0.1667, 0.2372], ["N", 0.8333, 0.5, 0.2372], ["N", 0.0, 0.8333, 0.2372], ["N", 1.0, 0.3333, 0.2372], ["H", 0.3333, 1.0, 0.2592], ["H", 0.1667, 0.1667, 0.2592], ["H", 0.3333, 0.5, 0.2592], ["H", 0.5, 0.8333, 0.2592], ["H", 0.6667, 0.6667, 0.2592], ["H", 0.6667, 0.1667, 0.2592], ["H", 0.8333, 0.5, 0.2592], ["H", 0.0, 0.8333, 0.2592], ["H", 1.0, 0.3333, 0.2592], ["O", 0.9974, 0.8085, 0.9172], ["Zn", 0.3153, 0.7225, 0.8779], ["Zn", 0.1045, 0.4992, 0.7606], ["O", 0.4762, 0.9314, 0.7913], ["Ta", 0.7363, 0.1664, 0.8589], ["O", 0.8735, 0.3686, 0.8556], ["O", 0.7654, 0.1612, 0.8178], ["O", 0.991, 0.8674, 0.799], ["O", 0.659, 0.4998, 0.6855], ["O", 0.7841, 0.836, 0.6909], ["O", 0.6606, 0.8281, 0.7963], ["O", 0.4507, 0.8305, 0.9053], ["O", 0.8588, 0.9491, 0.9113], ["Ta", 0.8715, 0.9649, 0.8716], ["Ta", 0.4999, 0.3607, 0.8162], ["Zn", 0.0332, 0.1035, 0.7292], ["Zn", 0.4689, 0.8348, 0.6655], ["O", 0.9334, 0.1698, 0.8726], ["Zn", 0.0053, 0.1486, 0.9466], ["Zn", 0.6242, 0.7752, 0.7167], ["O", 0.462, 0.3788, 0.7704], ["Zn", 0.6468, 0.2956, 0.7209], ["O", 0.3247, 0.6429, 0.789], ["O", 0.6931, 0.8069, 0.9618], ["O", 0.9856, 0.9929, 0.644], ["O", 0.908, 0.3217, 0.7642], ["O", 0.7026, 0.6533, 0.9107], ["Ta", 0.359, 0.851, 0.936], ["O", 0.145, 0.1735, 0.9131], ["O", 0.3508, 0.3744, 0.6879], ["Ta", 0.8269, 0.3218, 0.9342], ["Ta", 0.2699, 0.5322, 0.8253], ["Ta", 0.3117, 0.5204, 0.671], ["O", 0.5071, 0.0112, 0.6442], ["O", 0.3361, 0.6603, 0.6417], ["O", 0.8621, 0.1922, 0.9593], ["O", 0.2907, 0.4431, 0.9121], ["O", 0.548, 0.6456, 0.7492], ["O", 0.2002, 0.1403, 0.7462], ["Zn", 0.7014, 0.568, 0.8756], ["Zn", 0.3392, 0.0037, 0.6635], ["Ta", 0.2534, 0.2801, 0.7736], ["O", 0.9958, 0.9777, 0.9603], ["O", 0.0186, 0.3618, 0.9153], ["O", 0.5575, 0.1361, 0.8603], ["Zn", 0.8001, 0.4014, 0.7785], ["Zn", 0.8547, 0.897, 0.7767], ["Ta", 0.6486, 0.5628, 0.763], ["O", 0.1704, 0.871, 0.6431], ["O", 0.3258, 0.6803, 0.9604], ["O", 0.4928, 0.9757, 0.9614], ["O", 0.8582, 0.0211, 0.748], ["Zn", 0.1236, 0.0477, 0.8187], ["O", 0.1671, 0.6418, 0.8498], ["O", 0.4911, 0.2016, 0.6918], ["O", 0.8692, 0.4993, 0.915], ["Zn", 0.1486, 0.1812, 0.6603], ["Zn", 0.7885, 0.1432, 0.7448], ["O", 0.4807, 0.4668, 0.9607], ["O", 0.6974, 0.3178, 0.9603], ["Zn", 0.9937, 0.8207, 0.6602], ["O", 0.4957, 0.496, 0.6417], ["O", 0.492, 0.6753, 0.6842], ["O", 0.4163, 0.6806, 0.8469], ["O", 0.7147, 0.4499, 0.7461], ["Zn", 0.1654, 0.9944, 0.9357], ["O", 0.1953, 0.3983, 0.8573], ["Ta", 0.8222, 0.0053, 0.6709], ["Zn", 0.0031, 0.7279, 0.7692], ["Zn", 0.6063, 0.7986, 0.8376], ["Ta", 0.9787, 0.5395, 0.8378], ["O", 0.2011, 0.3949, 0.7568], ["O", 0.344, 0.8774, 0.6936], ["O", 0.8274, 0.1461, 0.6426], ["O", 0.648, 0.339, 0.643], ["O", 0.359, 0.4376, 0.8121], ["O", 0.9519, 0.4925, 0.6415], ["Zn", 0.6581, 0.6756, 0.6619], ["Zn", 0.1901, 0.5048, 0.9424], ["O", 0.9832, 0.67, 0.6886], ["Zn", 0.4634, 0.1418, 0.8944], ["O", 0.0399, 0.0063, 0.8562], ["O", 0.4525, 0.2953, 0.9097], ["O", 0.5588, 0.4211, 0.8529], ["O", 0.926, 0.573, 0.8003], ["Ta", 0.8435, 0.5109, 0.6698], ["O", 0.7, 0.9739, 0.8603], ["O", 0.8203, 0.659, 0.6428], ["O", 0.3021, 0.1669, 0.96], ["O", 0.1745, 0.3304, 0.9616], ["O", 0.8649, 0.6727, 0.9616], ["O", 0.1699, 0.8171, 0.9603], ["O", 0.1875, 0.3614, 0.6436], ["O", 0.6135, 0.1394, 0.7455], ["Ta", 0.3532, 0.3333, 0.9358], ["O", 0.1987, 0.5461, 0.6947], ["O", 0.6893, 0.0321, 0.6913], ["O", 0.325, 0.1886, 0.8112], ["O", 0.6261, 0.3024, 0.8024], ["O", 0.5206, 0.8507, 0.7373], ["O", 0.3312, 0.1832, 0.6452], ["O", 0.3198, 0.9837, 0.9158], ["Ta", 0.1161, 0.3044, 0.8913], ["O", 0.1733, 0.676, 0.915], ["Zn", 0.4888, 0.9914, 0.7202], ["Ta", 0.4965, 0.791, 0.7757], ["Ta", 0.4909, 0.3472, 0.67], ["Zn", 0.5935, 0.1223, 0.7928], ["O", 0.8843, 0.622, 0.8553], ["Ta", 0.8118, 0.7876, 0.9363], ["Zn", 0.8478, 0.7186, 0.8232], ["O", 0.0022, 0.5032, 0.9608], ["O", 0.827, 0.7235, 0.7566], ["O", 0.0861, 0.1855, 0.7981], ["O", 0.0762, 0.4509, 0.8114], ["O", 0.7313, 0.2058, 0.9037], ["O", 0.0014, 0.1264, 0.6898], ["Ta", 0.0121, 0.6595, 0.9334], ["Zn", 0.6821, 0.1803, 0.6631], ["O", 0.7619, 0.7811, 0.8534], ["Zn", 0.9519, 0.2479, 0.8001], ["Zn", 0.1673, 0.7032, 0.7079], ["O", 0.68, 0.8542, 0.6424], ["O", 0.6602, 0.5661, 0.8037], ["O", 0.7937, 0.3463, 0.6907], ["O", 0.1092, 0.6658, 0.7478]]}, "definitions": "The barrier for holes is the channel's valence edge less the insulator's, and that for electrons is the insulator's conduction edge less the channel's. By our own rule, the glass's valence edge passes over one filled level for every 20 anions, which in oxides usually puts it 0.2 to 0.7 eV under the highest, and with nitrogen can put it further. Its conduction edge passes over up to as many empty levels that are spread over fewer than ten atoms.", "run_times": ["r²SCAN and HSE06 on the channel's crystal (4 atoms): 11 s on 16 vCPUs (Intel Xeon).", "melt, quench and vibrations of the glass with PET-MAD, 6 runs (117 atoms): 2,397 to 2,559 s each on 4 vCPUs (AMD EPYC).", "r²SCAN relaxation of the glass in the DFT code, 6 runs (117 atoms): 251 to 1,018 s each on 16 vCPUs (AMD EPYC, Intel Xeon).", "levels of the glass in the DFT code, once with HSE06 and twice with dielectric-dependent PBE0, 6 runs (117 atoms): 317 to 947 s each on 16 vCPUs (AMD EPYC, Intel Xeon).", "melt and quench of the insulator on the channel with PET-MAD, 10 runs (294 atoms): 1,583 to 2,956 s each on 16 vCPUs (AMD EPYC).", "r²SCAN relaxation of the stack in the DFT code, 10 runs (384 atoms): 412 to 1,268 s each on 16 vCPUs (AMD EPYC, Intel Xeon)."]}